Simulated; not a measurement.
{"series": "recombinative desorption, as the cover of the other sites changes (reaction: Cl* + H* → HCl(g); crystal: Ge; face: (001)-2×1; at neighbouring atoms of two dimers in one row (Ge–Cl and Ge–H))", "what_changes": "the cover of the other sites", "about": "These values are gathered from the members' own records, and the series may have further members that aren't given here. A pair of members is compared in the methods that have both. The methods disagree on it if two put it in opposite orders, each by more than any stated margin, and it's otherwise too close to tell if one is within that margin. Signs are counted likewise. A percentage is null where the mean size is within the margin. Agreement between methods doesn't show that they're right.", "quantities": [{"quantity": "the largest rise on the whole way from the reactants to the products, any desorption included, in eV", "methods_and_checks": [{"for": ["H"], "about": "Plane-wave PAW DFT on slabs in the DFT code, with no zero-point terms. A learned potential proposed the structures, r²SCAN+rVV10 converged them, and any other method is a single point on those. This sort of step missed our check against measurements. Against 6 measured barriers to the desorption of H₂ from Si, Ge and diamond, and of HCl and HBr from Ge, with zero-point terms added and the lowest of our mechanisms for each, r²SCAN+rVV10 was off by 0.33 eV on average (15% of their mean size), and too high in 4. On the same structures the error was 0.34 eV (15%) in HSE06-D3(BJ), 0.43 eV (19%) in rev-vdW-DF2, 0.49 eV (21%) in RPBE. Of 8 differences over 0.3 eV between those cases, r²SCAN+rVV10 had the right sign in 8, and was off by 0.63 eV (39%) on average. Most of the references rest on desorption peaks with an assumed prefactor, and are uncertain by about 15%. The largest misses, on diamond, are each for one mechanism. RPBE has no dispersion term, so can put a state that dispersion binds, as it does a large adsorbed molecule, far too high. The methods' agreement is therefore also counted without it. A value “on a cluster” is a hybrid's on the slab, corrected to the named method on a cluster that is cut from it, and so isn't independent of that hybrid's."}, {"for": ["none"], "about": "Plane-wave PAW DFT on slabs in the DFT code, with no zero-point terms. A learned potential proposed the structures, r²SCAN+rVV10 converged them, and any other method is a single point on those. This sort of step missed our check against measurements. Against 6 measured barriers to the desorption of H₂ from Si, Ge and diamond, and of HCl and HBr from Ge, with zero-point terms added and the lowest of our mechanisms for each, r²SCAN+rVV10 was off by 0.33 eV on average (15% of their mean size), and too high in 4. On the same structures the error was 0.34 eV (15%) in HSE06-D3(BJ), 0.43 eV (19%) in rev-vdW-DF2, 0.49 eV (21%) in RPBE. Of 8 differences over 0.3 eV between those cases, r²SCAN+rVV10 had the right sign in 8, and was off by 0.63 eV (39%) on average. Most of the references rest on desorption peaks with an assumed prefactor, and are uncertain by about 15%. The largest misses, on diamond, are each for one mechanism. RPBE has no dispersion term, so can put a state that dispersion binds, as it does a large adsorbed molecule, far too high. The methods' agreement is therefore also counted without it."}], "members": [{"member": "H", "note": "No saddle was found.", "r²SCAN+rVV10": 2.36, "HSE06-D3(BJ)": 2.35, "rev-vdW-DF2": 1.92, "RPBE": 1.66, "ωB97M-V on a cluster": 2.46}, {"member": "none", "r²SCAN+rVV10": 1.78, "HSE06-D3(BJ)": 1.71, "rev-vdW-DF2": 1.45, "RPBE": 1.2}], "agreement": {"margin": 0.03, "all methods but RPBE and ωB97M-V on a cluster": {"on_each_member's_sign": {"agree": 2, "disagree": 0}, "on_each_pair's_order": {"agree": 1, "disagree": 0}}, "all methods": {"on_each_member's_sign": {"agree": 2, "disagree": 0}, "on_each_pair's_order": {"agree": 1, "disagree": 0}}, "HSE06-D3(BJ) against r²SCAN+rVV10": {"on_each_member's_sign": {"agree": 2, "disagree": 0}, "on_each_pair's_order": {"agree": 1, "disagree": 0}, "mean_difference": -0.04, "mean_absolute_difference_as_percent_of_the_mean_size": 1.9, "mean_absolute_difference_in_changes_between_members_as_percent_of_their_mean_size": 10.3}, "rev-vdW-DF2 against r²SCAN+rVV10": {"on_each_member's_sign": {"agree": 2, "disagree": 0}, "on_each_pair's_order": {"agree": 1, "disagree": 0}, "mean_difference": -0.385, "mean_absolute_difference_as_percent_of_the_mean_size": 18.6, "mean_absolute_difference_in_changes_between_members_as_percent_of_their_mean_size": 19.0}, "RPBE against r²SCAN+rVV10": {"on_each_member's_sign": {"agree": 2, "disagree": 0}, "on_each_pair's_order": {"agree": 1, "disagree": 0}, "mean_difference": -0.64, "mean_absolute_difference_as_percent_of_the_mean_size": 30.9, "mean_absolute_difference_in_changes_between_members_as_percent_of_their_mean_size": 20.7}}}, {"quantity": "the reaction energy, in eV", "methods_and_checks": [{"for": ["H"], "about": "Plane-wave PAW DFT on slabs in the DFT code, with no zero-point terms. A learned potential proposed the structures, r²SCAN+rVV10 converged them, and any other method is a single point on those. This sort of step missed our check against measurements. Against 6 measured barriers to the desorption of H₂ from Si, Ge and diamond, and of HCl and HBr from Ge, with zero-point terms added and the lowest of our mechanisms for each, r²SCAN+rVV10 was off by 0.33 eV on average (15% of their mean size), and too high in 4. On the same structures the error was 0.34 eV (15%) in HSE06-D3(BJ), 0.43 eV (19%) in rev-vdW-DF2, 0.49 eV (21%) in RPBE. Of 8 differences over 0.3 eV between those cases, r²SCAN+rVV10 had the right sign in 8, and was off by 0.63 eV (39%) on average. Most of the references rest on desorption peaks with an assumed prefactor, and are uncertain by about 15%. The largest misses, on diamond, are each for one mechanism. RPBE has no dispersion term, so can put a state that dispersion binds, as it does a large adsorbed molecule, far too high. The methods' agreement is therefore also counted without it. A value “on a cluster” is a hybrid's on the slab, corrected to the named method on a cluster that is cut from it, and so isn't independent of that hybrid's."}, {"for": ["none"], "about": "Plane-wave PAW DFT on slabs in the DFT code, with no zero-point terms. A learned potential proposed the structures, r²SCAN+rVV10 converged them, and any other method is a single point on those. This sort of step missed our check against measurements. Against 6 measured barriers to the desorption of H₂ from Si, Ge and diamond, and of HCl and HBr from Ge, with zero-point terms added and the lowest of our mechanisms for each, r²SCAN+rVV10 was off by 0.33 eV on average (15% of their mean size), and too high in 4. On the same structures the error was 0.34 eV (15%) in HSE06-D3(BJ), 0.43 eV (19%) in rev-vdW-DF2, 0.49 eV (21%) in RPBE. Of 8 differences over 0.3 eV between those cases, r²SCAN+rVV10 had the right sign in 8, and was off by 0.63 eV (39%) on average. Most of the references rest on desorption peaks with an assumed prefactor, and are uncertain by about 15%. The largest misses, on diamond, are each for one mechanism. RPBE has no dispersion term, so can put a state that dispersion binds, as it does a large adsorbed molecule, far too high. The methods' agreement is therefore also counted without it."}], "members": [{"member": "H", "r²SCAN+rVV10": 2.36, "HSE06-D3(BJ)": 2.35, "rev-vdW-DF2": 1.92, "RPBE": 1.66, "ωB97M-V on a cluster": 2.46}, {"member": "none", "r²SCAN+rVV10": 1.78, "HSE06-D3(BJ)": 1.71, "rev-vdW-DF2": 1.45, "RPBE": 1.13}], "agreement": {"margin": 0.03, "all methods but RPBE and ωB97M-V on a cluster": {"on_each_member's_sign": {"agree": 2, "disagree": 0}, "on_each_pair's_order": {"agree": 1, "disagree": 0}}, "all methods": {"on_each_member's_sign": {"agree": 2, "disagree": 0}, "on_each_pair's_order": {"agree": 1, "disagree": 0}}, "HSE06-D3(BJ) against r²SCAN+rVV10": {"on_each_member's_sign": {"agree": 2, "disagree": 0}, "on_each_pair's_order": {"agree": 1, "disagree": 0}, "mean_difference": -0.04, "mean_absolute_difference_as_percent_of_the_mean_size": 1.9, "mean_absolute_difference_in_changes_between_members_as_percent_of_their_mean_size": 10.3}, "rev-vdW-DF2 against r²SCAN+rVV10": {"on_each_member's_sign": {"agree": 2, "disagree": 0}, "on_each_pair's_order": {"agree": 1, "disagree": 0}, "mean_difference": -0.385, "mean_absolute_difference_as_percent_of_the_mean_size": 18.6, "mean_absolute_difference_in_changes_between_members_as_percent_of_their_mean_size": 19.0}, "RPBE against r²SCAN+rVV10": {"on_each_member's_sign": {"agree": 2, "disagree": 0}, "on_each_pair's_order": {"agree": 1, "disagree": 0}, "mean_difference": -0.675, "mean_absolute_difference_as_percent_of_the_mean_size": 32.6, "mean_absolute_difference_in_changes_between_members_as_percent_of_their_mean_size": 8.6}}}]}